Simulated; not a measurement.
{"formula": "C6H6N9Na3O3", "space_group": "P-62c", "property": "phonon spectrum", "method": {"name": "harmonic phonons by finite displacements in r²SCAN+rVV10", "program": "The DFT code for the forces and phonopy 4.13 for the interpolation, with our own scripts for the force constants and sums", "known_error": "In our tests of r²SCAN on insulators without moments, the highest optical frequency at Γ, without any longitudinal shift, was typically 1.3% from the measured one (91 crystals) and the entropy at 298 K 1.2% (62), with nine in ten within about 6 and 4%, but one soft polar mode was 30% too low."}, "notes": ["The force constants are from frozen waves at 4 distinct wavevectors, on a superlattice that is at least 12 Å across.", "The LO–TO splitting is from Born charges and ε∞ found by perturbation theory with r²SCAN.", "The optical frequencies at Γ are without the shift of the longitudinal modes.", "The sums over the modes are given whether or not the crystal survives to each temperature, and leave out anharmonicity and thermal expansion.", "An instability between the calculated wavevectors could be missed, as could a weak one to a uniform strain.", "The Debye temperature is that of a Debye spectrum with the same mean frequency, and can lie far from the usual one, which rests on the sound waves.", "The dispersion's lines are in the reciprocal axes of the conventional cell, and run from Γ up to the wave that doubles the primitive cell. A point with * is interpolated, which is least sure for the lowest branches, and can make a real mode imaginary. At ζ = 0 the longitudinal modes have their shift for that direction. Only the lowest and the highest modes are listed, and … stands for the rest.", "The remaining notes are on the crystal's structure and ground state.", "The gap in r²SCAN+rVV10 is typically 20 to 30% too narrow, by our tests."], "structure": {"cell": {"a": 10.169, "c": 6.396}, "sites": [["Na", "6g", 0.4052, 0, 0], ["C", "6h", 0.0615, 0.1485, 0.25], ["C", "6h", 0.1247, 0.7359, 0.25], ["O", "6h", 0.464, 0.2016, 0.25], ["N", "6h", 0.0838, 0.6059, 0.25], ["N", "6h", 0.118, 0.301, 0.25], ["N", "6h", 0.155, 0.0909, 0.25], ["H", "6h", 0.3564, 0.1785, 0.25], ["H", "6h", 0.5228, 0.3112, 0.25]], "relaxed_in": "r²SCAN+rVV10", "starting_structure": "a calculated one from the Materials Project"}, "values": {"has_imaginary_modes": false, "highest_frequency_cm-1": 3764, "optical_frequencies_at_gamma_cm-1": [71, 73, 73, 80, 80, 92, 92, 100, 111, 113, 113, 115, 115, 122, 123, 123, 131, 133, 138, 138, 140, 140, 148, 158, 159, 159, 162, 179, 179, 187, 187, 188, 189, 189, 192, 192, 198, 198, 200, 216, 216, 220, 224, 224, 229, 229, 231, 233, 233, 234, 241, 241, 250, 250, 253, 265, 265, 266, 266, 269, 269, 280, 281, 377, 377, 381, 381, 419, 419, 423, 423, 514, 516, 530, 530, 530, 530, 550, 551, 563, 563, 565, 565, 594, 594, 596, 596, 598, 600, 600, 602, 724, 724, 724, 724, 727, 730, 734, 734, 744, 744, 793, 808, 850, 852, 853, 855, 855, 861, 861, 867, 1008, 1008, 1025, 1025, 1028, 1028, 1203, 1206, 1269, 1269, 1272, 1272, 1307, 1307, 1426, 1426, 1433, 1433, 1497, 1497, 1527, 1527, 1533, 1543, 1674, 1674, 1681, 1681, 1699, 1701, 2225, 2225, 2230, 2245, 2245, 2255, 3075, 3075, 3077, 3077, 3124, 3130, 3744, 3744, 3760, 3760, 3761, 3761], "highest_longitudinal_frequency_at_gamma_cm-1": 3764, "frequencies_at_zone_boundary_cm-1": {"M": [38, 42, 59, 60, 65, 76, 86, 86, 93, 95, 96, 100, 103, 105, 119, 120, 125, 125, 132, 134, 135, 143, 144, 145, 147, 158, 164, 170, 170, 171, 177, 178, 182, 183, 183, 185, 187, 188, 190, 192, 199, 202, 213, 214, 221, 223, 226, 228, 232, 233, 234, 235, 241, 243, 250, 251, 253, 255, 256, 262, 264, 273, 274, 275, 275, 280, 373, 376, 378, 378, 418, 421, 422, 424, 511, 512, 531, 531, 533, 536, 542, 550, 551, 558, 563, 566, 594, 595, 596, 597, 599, 599, 622, 635, 717, 718, 724, 724, 729, 730, 734, 734, 744, 744, 793, 808, 850, 853, 854, 855, 855, 860, 861, 867, 1007, 1008, 1026, 1027, 1028, 1030, 1203, 1206, 1269, 1269, 1272, 1272, 1306, 1306, 1428, 1430, 1447, 1448, 1498, 1499, 1528, 1532, 1543, 1560, 1667, 1670, 1679, 1685, 1706, 1707, 2226, 2227, 2229, 2248, 2251, 2266, 3075, 3077, 3096, 3104, 3118, 3125, 3744, 3744, 3760, 3761, 3762, 3764], "A": [53, 53, 53, 53, 96, 96, 96, 96, 100, 100, 107, 107, 118, 118, 124, 124, 124, 124, 131, 131, 133, 133, 133, 133, 158, 158, 158, 158, 165, 165, 165, 165, 167, 167, 179, 179, 193, 193, 193, 193, 195, 195, 220, 220, 220, 220, 226, 226, 231, 231, 231, 231, 252, 252, 252, 252, 253, 253, 266, 266, 266, 266, 273, 273, 277, 277, 378, 378, 378, 378, 425, 425, 425, 425, 512, 512, 530, 530, 530, 530, 563, 563, 563, 563, 576, 576, 597, 597, 597, 597, 599, 599, 604, 604, 724, 724, 724, 724, 728, 728, 740, 740, 740, 740, 802, 802, 851, 851, 860, 860, 860, 860, 873, 873, 1008, 1008, 1027, 1027, 1027, 1027, 1205, 1205, 1270, 1270, 1270, 1270, 1306, 1306, 1429, 1429, 1429, 1429, 1510, 1510, 1510, 1510, 1536, 1536, 1676, 1676, 1676, 1676, 1699, 1699, 2234, 2234, 2234, 2234, 2241, 2241, 3076, 3076, 3076, 3076, 3124, 3124, 3744, 3744, 3760, 3760, 3760, 3760], "L": [67, 67, 76, 76, 79, 79, 92, 92, 106, 106, 113, 113, 114, 114, 119, 119, 128, 128, 132, 132, 134, 134, 147, 147, 150, 150, 156, 156, 164, 164, 167, 167, 178, 178, 182, 182, 192, 192, 197, 197, 207, 207, 214, 214, 217, 217, 227, 227, 230, 230, 234, 234, 244, 244, 249, 249, 252, 252, 258, 258, 268, 268, 271, 271, 282, 282, 374, 374, 377, 377, 424, 424, 426, 426, 511, 511, 530, 530, 534, 534, 545, 545, 563, 563, 569, 569, 597, 597, 598, 598, 599, 599, 625, 625, 716, 716, 724, 724, 729, 729, 740, 740, 740, 740, 802, 802, 852, 852, 859, 859, 860, 860, 870, 870, 1007, 1007, 1027, 1027, 1028, 1028, 1205, 1205, 1270, 1270, 1271, 1271, 1306, 1306, 1429, 1429, 1442, 1442, 1512, 1512, 1519, 1519, 1533, 1533, 1668, 1668, 1678, 1678, 1705, 1705, 2234, 2234, 2235, 2235, 2243, 2243, 3076, 3076, 3096, 3096, 3112, 3112, 3744, 3744, 3760, 3760, 3761, 3761]}, "dispersion_cm-1": {"(ζ, 0, 0)": {"ζ = 0": [0, 0, 0, 71, 73, 73, 80, 80, 92, 92, 100, 111, 113, 113, 115, 115, 122, 123, 123, 131, 133, 138, "…", 3744, 3760, 3761, 3761, 3764], "ζ = 1/4*": [19, 34, 56, 62, 68, 73, 83, 86, 88, 94, 96, 98, 111, 112, 117, "…", 3744, 3760, 3761, 3761, 3764], "ζ = 1/2": [38, 42, 59, 60, 65, 76, 86, 86, 93, 95, 96, 100, 103, 105, 119, "…", 3744, 3760, 3761, 3762, 3764]}, "(ζ, ζ, 0)": {"ζ = 0": [0, 0, 0, 71, 73, 73, 80, 80, 92, 92, 100, 111, 113, 113, 115, 115, 122, 123, 123, 131, 133, 138, "…", 3744, 3760, 3761, 3761, 3764], "ζ = 1/3*": [47, 48, 48, 60, 82, 82, 83, 83, 93, 96, 96, 99, 106, 112, 112, 119, 119, 122, 133, 133, 134, 146, 146, "…", 3123, 3744, 3744, 3760, 3762, 3762, 3764], "ζ = 1/2": [38, 42, 59, 60, 65, 76, 86, 86, 93, 95, 96, 100, 103, 105, 119, "…", 3744, 3760, 3761, 3762, 3764]}, "(0, 0, ζ)": {"ζ = 0": [0, 0, 0, 73, 73, 76, 80, 80, 92, 92, 100, 111, 113, 113, 115, 115, 122, 123, 123, 131, 133, 138, 138, 140, 140, "…", 3130, 3744, 3744, 3760, 3760, 3761, 3761], "ζ = 1/4*": [26, 26, 58, 75, 75, 84, 87, 87, 93, 93, 107, 107, 107, 116, 118, 123, 124, 124, 129, 129, 138, 141, 141, "…", 3128, 3744, 3744, 3760, 3760, 3761, 3761], "ζ = 1/2": [53, 53, 53, 53, 96, 96, 96, 96, 100, 100, 107, 107, 118, 118, 124, 124, 124, 124, 131, 131, 133, 133, 133, 133, 158, 158, 158, 158, 165, 165, 165, 165, 167, 167, 179, 179, 193, 193, 193, 193, 195, 195, 220, 220, 220, 220, "…", 2241, 2241, 3076, 3076, 3076, 3076, 3124, 3124, 3744, 3744, 3760, 3760, 3760, 3760]}}, "density_of_states": {"bin_width_cm-1": 200, "percent_of_modes": [25, 18, 13, 8, 6, 4, 5, 6, 4, 0, 0, 4, 0, 0, 0, 4, 0, 0, 4]}, "mean_frequency_cm-1": 850, "mean_frequency_by_element_cm-1": {"Na": 187, "C": 916, "O": 357, "N": 655, "H": 1655}, "debye_temperature_of_the_mean_frequency_K": 1630, "widest_gap_cm-1": 809, "branch_groups": [{"branches": 66, "range_cm-1": [0, 284], "kinetic_energy_percent": {"N": 36, "Na": 27, "O": 24}}, {"branches": 4, "range_cm-1": [373, 382], "kinetic_energy_percent": {"N": 60, "C": 36}}, {"branches": 4, "range_cm-1": [418, 426], "kinetic_energy_percent": {"H": 90}}, {"branches": 2, "range_cm-1": [511, 516], "kinetic_energy_percent": {"C": 66, "N": 31}}, {"branches": 18, "range_cm-1": [530, 637], "kinetic_energy_percent": {"C": 38, "H": 30, "N": 28}}, {"branches": 10, "range_cm-1": [716, 744], "kinetic_energy_percent": {"C": 52, "N": 28, "H": 19}}, {"branches": 2, "range_cm-1": [793, 808], "kinetic_energy_percent": {"C": 57, "N": 30, "H": 12}}, {"branches": 8, "range_cm-1": [850, 880], "kinetic_energy_percent": {"H": 68, "N": 20, "C": 10}}, {"branches": 2, "range_cm-1": [1007, 1008], "kinetic_energy_percent": {"N": 99}}, {"branches": 4, "range_cm-1": [1025, 1030], "kinetic_energy_percent": {"N": 82, "C": 17}}, {"branches": 2, "range_cm-1": [1203, 1206], "kinetic_energy_percent": {"N": 74, "C": 26}}, {"branches": 4, "range_cm-1": [1269, 1272], "kinetic_energy_percent": {"N": 81, "C": 18}}, {"branches": 2, "range_cm-1": [1306, 1307], "kinetic_energy_percent": {"N": 51, "C": 49}}, {"branches": 4, "range_cm-1": [1426, 1450], "kinetic_energy_percent": {"C": 54, "N": 44}}, {"branches": 6, "range_cm-1": [1497, 1563], "kinetic_energy_percent": {"C": 62, "N": 35}}, {"branches": 4, "range_cm-1": [1666, 1687], "kinetic_energy_percent": {"H": 91}}, {"branches": 2, "range_cm-1": [1699, 1707], "kinetic_energy_percent": {"H": 92}}, {"branches": 6, "range_cm-1": [2225, 2266], "kinetic_energy_percent": {"C": 66, "N": 34}}, {"branches": 6, "range_cm-1": [3075, 3130], "kinetic_energy_percent": {"H": 94}}, {"branches": 2, "range_cm-1": [3744, 3744], "kinetic_energy_percent": {"H": 94}}, {"branches": 4, "range_cm-1": [3760, 3764], "kinetic_energy_percent": {"H": 94}}], "zero_point_energy_meV_per_atom": 158.1, "vibrational_free_energy_meV_per_atom": {"50 K": 158, "100 K": 157, "200 K": 149, "298 K": 136, "600 K": 71, "1000 K": -59}, "vibrational_entropy_J_per_K_mol_atoms": {"50 K": 1.1, "100 K": 4.1, "200 K": 10.0, "298 K": 14.8, "600 K": 26.0, "1000 K": 36.1}, "isochoric_heat_capacity_J_per_K_mol_atoms": {"50 K": 2.5, "100 K": 6.3, "200 K": 10.8, "298 K": 13.5, "600 K": 18.3, "1000 K": 21.1}, "isochoric_specific_heat_at_298_K_J_per_g_K": 1.14, "mean_on_site_force_constant_N_per_m": {"Na": 55, "C": 880, "O": 534, "N": 609, "H": 260}, "rms_displacement_along_one_axis_at_298_K_Å": {"Na": 0.14, "C": 0.112, "O": 0.15, "N": 0.129, "H": 0.206}, "rms_displacement_along_one_axis_at_0_K_Å": {"Na": 0.07, "C": 0.059, "O": 0.079, "N": 0.067, "H": 0.151}, "rms_displacement_by_axis_at_298_K_Å": {"Na": {"c": 0.131, "perpendicular to c": 0.144}, "C": {"c": 0.131, "perpendicular to c": 0.101}, "O": {"c": 0.184, "perpendicular to c": 0.129}, "N": {"c": 0.157, "perpendicular to c": 0.113}, "H": {"c": 0.26, "perpendicular to c": 0.173}}}, "ground_state": {"method": "r²SCAN+rVV10", "program": "dft", "energy_above_hull_meV_per_atom": 117, "magnetic_order": "none"}, "notes_on_the_results": {"notes": ["The zone's boundary is listed only where a wave doubles the cell. The softest mode there has 37% of its kinetic energy on N, 28% on Na, 18% on O and 15% on C, and moves the atoms mostly along c. N moves furthest."]}, "run_times": {"this_property": ["r²SCAN+rVV10 single point, 146 runs: from 16 s (54 atoms, 48 k-points) to 53 s (108 atoms, 24 k-points) on 16 vCPUs (AMD EPYC), summing to 88 min.", "r²SCAN DFPT permittivity and Born charges with their ground state (54 atoms, 36 k-points, further k-points of its own for the field's response): 22 s on 16 vCPUs (AMD EPYC).", "phonopy, phonon spectrum and thermal properties from given force constants (54 atoms): 14 s on 4 vCPUs (AMD EPYC).", "phonopy, phonon density of states from given force constants (54 atoms): 5 s on 4 vCPUs (AMD EPYC).", "phonopy, phonon dispersion from given force constants (54 atoms): 2 s on 4 vCPUs (AMD EPYC).", "Together these used 24 vCPU-hours."]}}